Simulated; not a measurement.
{"formula": "Hf2Se3S", "space_group": "P-3m1", "property": "infrared spectrum", "method": {"name": "r²SCAN+rVV10, from the harmonic vibrations at Γ and the Born charges, with the response to a field in r²SCAN", "program": "dft", "known_error": "In our tests of r²SCAN on 200 measured infrared and Raman lines of 41 crystals, half of the frequencies were within 1.6% and nine in ten within 7%, soft ones worst, but no intensity was compared with a measurement."}, "notes": ["By symmetry, the optical modes are 3A1g + 4Eg, seen in Raman spectra alone; 5A2u + 7Eu, seen in infrared spectra alone; and 2A1u + A2g, seen in neither.", "Only a few kinds of bond are examined in naming a mode's motion, so it may also stretch others.", "The lines are at their harmonic, transverse frequencies. Stability away from Γ wasn't calculated. Intensities are areas, averaged over directions and for a mole of the formula as it's written. A relative one has the largest as 100, and is null where symmetry forbids the line. Brackets give the direction of the field that is absorbed. Only the main shares of the kinetic energy are given.", "The values leave out spin–orbit coupling.", "The remaining notes are on the crystal's structure and ground state.", "With spin–orbit coupling a gap in r²SCAN+rVV10 is usually too narrow, so it needn't be nearer the real one than the gap without."], "caution": "The crystal's structure or ground state is in some doubt; see the notes after the results.", "values": {"infrared_active_lines": 12, "strongest_line_cm-1": 109, "its_intensity_km_per_mol": 1971, "total_intensity_km_per_mol": 2663, "highest_polar_longitudinal_frequency_cm-1": 297, "lines": [{"frequency_cm-1": 58, "symmetry": "Eu (⊥ c)", "relative_intensity": 0, "raman_active": false, "kinetic_energy": "Hf 85%"}, {"frequency_cm-1": 59, "symmetry": "A2u (∥ c)", "relative_intensity": 0, "raman_active": false, "kinetic_energy": "Hf 82%, Se 16%"}, {"frequency_cm-1": 74, "symmetry": "Eu (⊥ c)", "relative_intensity": 0, "raman_active": false, "kinetic_energy": "Hf 96%"}, {"frequency_cm-1": 77, "symmetry": "A1u", "relative_intensity": null, "raman_active": false, "kinetic_energy": "Hf 93%"}, {"frequency_cm-1": 109, "symmetry": "Eu (⊥ c)", "relative_intensity": 100, "raman_active": false, "kinetic_energy": "Se 57%, Hf 41%", "motion": "stretches Hf–Se"}, {"frequency_cm-1": 123, "symmetry": "Eu (⊥ c)", "relative_intensity": 0, "raman_active": false, "kinetic_energy": "Hf 53%, Se 46%"}, {"frequency_cm-1": 123, "symmetry": "A1u", "relative_intensity": null, "raman_active": false, "kinetic_energy": "Se 93%", "motion": "stretches Hf–Se"}, {"frequency_cm-1": 136, "symmetry": "A2u (∥ c)", "relative_intensity": 0, "raman_active": false, "kinetic_energy": "Hf 72%"}, {"frequency_cm-1": 147, "symmetry": "A2g", "relative_intensity": null, "raman_active": false, "kinetic_energy": "Se 100%", "motion": "stretches Hf–Se"}, {"frequency_cm-1": 148, "symmetry": "Eu (⊥ c)", "relative_intensity": 8, "raman_active": false, "kinetic_energy": "Se 80%", "motion": "stretches Hf–Se"}, {"frequency_cm-1": 152, "symmetry": "Eg", "relative_intensity": null, "raman_active": true, "kinetic_energy": "Se 100%", "motion": "stretches Hf–Se"}, {"frequency_cm-1": 171, "symmetry": "Eg", "relative_intensity": null, "raman_active": true, "kinetic_energy": "Se 97%", "motion": "stretches Hf–Se"}, {"frequency_cm-1": 180, "symmetry": "A2u (∥ c)", "relative_intensity": 0, "raman_active": false, "kinetic_energy": "Se 79%, Hf 20%", "motion": "stretches Hf–Se"}, {"frequency_cm-1": 181, "symmetry": "Eg", "relative_intensity": null, "raman_active": true, "kinetic_energy": "Se 97%", "motion": "stretches Hf–Se"}, {"frequency_cm-1": 193, "symmetry": "A1g", "relative_intensity": null, "raman_active": true, "kinetic_energy": "Se 97%", "motion": "stretches Hf–Se"}, {"frequency_cm-1": 202, "symmetry": "A1g", "relative_intensity": null, "raman_active": true, "kinetic_energy": "Se 100%", "motion": "stretches Hf–Se"}, {"frequency_cm-1": 218, "symmetry": "Eu (⊥ c)", "relative_intensity": 0, "raman_active": false, "kinetic_energy": "Hf 51%, Se 47%", "motion": "stretches Hf–Se"}, {"frequency_cm-1": 223, "symmetry": "A2u (∥ c)", "relative_intensity": 3, "raman_active": false, "kinetic_energy": "Se 53%, Hf 47%", "motion": "stretches Hf–Se"}, {"frequency_cm-1": 226, "symmetry": "Eu (⊥ c)", "relative_intensity": 20, "raman_active": false, "kinetic_energy": "S 79%, Se 16%", "motion": "stretches Hf–S"}, {"frequency_cm-1": 288, "symmetry": "Eg", "relative_intensity": null, "raman_active": true, "kinetic_energy": "S 94%", "motion": "stretches Hf–S"}, {"frequency_cm-1": 289, "symmetry": "A1g", "relative_intensity": null, "raman_active": true, "kinetic_energy": "S 97%", "motion": "stretches Hf–S"}, {"frequency_cm-1": 292, "symmetry": "A2u (∥ c)", "relative_intensity": 2, "raman_active": false, "kinetic_energy": "S 78%, Hf 21%", "motion": "stretches Hf–S"}]}, "structure": {"cell": {"a": 7.438, "c": 6.157}, "sites": [["Hf", "1a", 0, 0, 0], ["Hf", "3e", 0.5, 0, 0], ["Se", "6i", 0.1664, 0.8336, 0.2564], ["S", "2d", "1/3", "2/3", 0.7757]], "relaxed_in": "r²SCAN+rVV10", "starting_structure": "a calculated one from the Alexandria database"}, "ground_state": {"method": "r²SCAN+rVV10", "program": "dft", "energy_above_hull_meV_per_atom": 3, "magnetic_order": "none"}, "notes_on_the_results": {"notes": ["The Born charges, as means over directions and each element's atoms, are 5.12 for Hf, −2.53 for Se and −2.65 for S. A line's dipole needn't follow from the mean Born charges, since their principal values run from 1.81 to 6.98 for Hf, from −3.49 to −0.90 for Se and from −3.48 to −0.99 for S.", "The remaining notes are on the crystal's structure and ground state.", "At its size, the gap in r²SCAN+rVV10 is typically 20 to 40% too narrow, by our tests, and can be under half the real one."]}, "run_times": {"this_property": ["r²SCAN+rVV10 finite-difference Γ-point phonons with their ground state (12 atoms, 5×5×5 k-mesh): 1.8 min on 16 vCPUs (AMD EPYC).", "r²SCAN DFPT permittivity and Born charges with their ground state (12 atoms, 5×5×5 k-mesh, 252-point k-mesh for the density and further k-points of its own for the field's response): 99 s on 16 vCPUs (AMD EPYC).", "Together these used 56 vCPU-minutes."]}}